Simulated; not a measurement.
{"material": "amorphous SiO₂/largely crystalline HfO₂ with an oxide layer of 75% Be and 25% Sc", "family": "dipole layers between amorphous silica and largely crystalline hafnia", "design": {"dopant": "Sc", "codopant": "Be", "share": 75}, "added_cations_1e14_per_cm2": {"Be": 5.44, "Sc": 1.81}, "method": "Learned potentials made this structure. NEP89 quenched the two films, and PET-MAD relaxed them, and then, with every mass set to 25 u, melted the middle of the stack at 5000 K, held it at 3200 K for 4.5 ps, cooled it to 1400 K in 9 ps and then to 100 K, and relaxed it. r²SCAN at 500 eV (PAW, Γ point, dipole correction) then relaxed it for up to 12 steps, towards 0.12 eV/Å. Atoms tagged 0 stayed where the potentials put them, and those tagged 2 moved as one body. The undoped stacks' and crystalline oxides' values were calculated beforehand in the DFT code, with the same PAW files. A threshold shift is the vacuum step of a blank, which is the same stack with a layer of HfO₂, less this stack's.", "check_against_measurements": "This method missed its check: for six elements, differences between mean shifts were 0.32 V off, where 0.25 was allowed and predicting no change gives 0.44. That supports a large change's direction, and not its size. The other quantities are unchecked. No measured shift was compared for Be. Measured with Sc alone, in other stacks: −0.05 V for a whole film of its oxide, with fixed charge taken out (Adachi et al., ECS Transactions 11(4), 157, 2007).", "limits": "There is no silicon channel, gate metal or fixed charge, and the layer was put at the interface by hand. The potentials have no explicit long-range electrostatics. PET-MAD's energies favour large dipoles more than r²SCAN's do, so it probably exaggerates differences between layers. The slab's free faces can set its gap. The melt's height is fixed by an assumed volume for each oxide, which the added thickness mostly repeats.", "note": "This is one small glass. Its step scatters from glass to glass by 0.6 to 1.2 V, depending on the layer, so only the mean of many is a prediction. A state's shares are as the DFT code divides it among the atoms, and another division would give other shares.", "zero_of_the_shifts": "The blank only adds HfO₂ to HfO₂, which should shift nothing, yet its vacuum step lies 0.26 ± 0.05 V from that of the stack with no layer, for an unknown cause. So the zero of these shifts is unsure by about that much, and those from the blank were mostly more negative than the measured ones.", "threshold_shift_of_all_cells_V": {"mean": 0.051, "standard_error": 0.065, "cells": 128, "mean_from_the_stack_with_no_layer": 0.316}, "r2SCAN": {"vacuum_step_hafnia_less_silica_eV": -1.067, "slab_gap_eV": 3.957, "highest_filled_state_shares": {"Si": 0.0, "O": 0.95, "Hf": 0.05, "Be": 0.0, "Sc": 0.0}, "lowest_empty_state_shares": {"Si": 0.0, "O": 0.35, "Hf": 0.39, "Be": 0.01, "Sc": 0.25}, "threshold_shift_V": -0.774, "largest_force_left_eV_per_angstrom": 0.075, "dopants": {"Be": {"effective_coordination_number": 3.44, "oxygen_bond_angstrom": 1.596, "share_of_its_oxygens_on_Si": 0.11, "share_of_its_oxygens_on_Hf": 0.95}, "Sc": {"effective_coordination_number": 4.99, "oxygen_bond_angstrom": 2.081, "share_of_its_oxygens_on_Si": 0.44, "share_of_its_oxygens_on_Hf": 0.78}}, "Si_O_Si_bridges": 45, "oxygens_on_one_Si": 7, "O_O_bonds": 0}, "structure_from_the_learned_potentials": {"cell_angstrom": [10.5, 10.5, 28.0], "elements": "Si O O O O Si Si O O O Si O Si O O Si Si O Si Si O O O O O O O Si O O Si O O O O O O O Si O Si Si O O Si O Si O O O O Si O O O O Si O O O Si O O Si O O Si O O Si Si Si O O O O Hf O O Hf Hf O O O O O Hf O O O O O Hf O O O Hf O O O O O O Hf O O Hf Hf Hf O O O O O Hf O O Hf Hf Hf O O Hf O O Hf O O O O Hf Hf O O Hf O Hf O Hf Hf O Hf Hf O O O O Be Sc Be O O O O Be O Sc Be Be Be O", "tags": "11111010010010001101010101001101001111001001101010010010000111100101101111211121121112111212112221221111212212122111111222222121212211222212222211111111111111111", "positions_angstrom": [[10.368, 2.217, 11.995], [3.542, 9.148, 15.816], [1.861, 8.964, 11.875], [6.439, 6.881, 11.631], [0.199, 3.798, 12.196], [1.683, 9.349, 5.946], [9.219, 6.772, 9.641], [3.358, 4.165, 8.542], [4.925, 0.256, 5.704], [8.372, 7.982, 10.241], [9.61, 0.079, 6.131], [5.833, 0.377, 8.171], [3.637, 1.851, 11.505], [0.012, 7.313, 8.823], [5.95, 8.423, 5.374], [5.747, 9.278, 8.441], [8.404, 1.656, 9.928], [0.934, 0.993, 12.028], [7.364, 8.308, 6.219], [6.542, 2.855, 12.176], [2.105, 6.207, 7.79], [9.906, 9.345, 11.774], [8.967, 1.576, 5.953], [9.376, 8.383, 16.895], [4.511, 8.769, 7.495], [5.618, 8.907, 9.97], [7.072, 8.589, 7.802], [4.584, 9.181, 5.901], [8.33, 0.043, 10.017], [3.577, 0.364, 12.112], [1.116, 0.447, 8.251], [5.051, 2.452, 11.954], [8.209, 4.13, 6.643], [3.106, 8.949, 5.223], [6.458, 5.912, 14.151], [1.621, 6.005, 12.147], [7.328, 2.19, 10.955], [7.094, 9.314, 12.08], [8.014, 2.541, 6.875], [8.266, 6.064, 8.543], [5.976, 5.691, 12.627], [0.682, 6.831, 7.418], [0.907, 7.991, 6.34], [7.127, 8.515, 15.334], [5.837, 8.36, 11.459], [1.533, 2.036, 8.236], [8.417, 9.344, 11.065], [8.243, 2.182, 8.447], [1.358, 4.782, 9.851], [2.145, 10.183, 7.258], [6.48, 2.259, 6.467], [0.883, 10.077, 11.281], [10.131, 0.107, 7.688], [10.202, 5.732, 6.762], [6.972, 2.459, 13.678], [7.892, 6.78, 6.049], [8.597, 5.654, 6.993], [3.987, 2.076, 7.276], [8.492, 9.428, 5.811], [9.779, 5.939, 10.945], [8.303, 1.849, 14.374], [3.334, 6.457, 10.285], [9.837, 2.157, 10.462], [5.31, 1.259, 6.908], [0.48, 10.253, 5.252], [3.502, 1.891, 9.882], [3.064, 2.584, 8.474], [1.093, 10.272, 9.714], [4.348, 8.217, 12.095], [2.675, 5.5, 9.109], [3.323, 6.753, 12.016], [0.632, 5.041, 11.246], [3.352, 7.829, 18.414], [6.742, 4.437, 12.007], [1.955, 9.294, 20.963], [5.235, 9.998, 14.243], [0.703, 8.311, 16.063], [2.653, 3.778, 14.733], [8.953, 9.294, 20.962], [7.695, 9.586, 17.014], [1.986, 6.061, 18.366], [3.705, 8.968, 22.776], [3.664, 10.471, 19.146], [9.002, 2.923, 15.382], [0.31, 0.063, 19.175], [1.95, 1.321, 20.762], [9.998, 3.949, 16.759], [0.126, 5.365, 19.023], [3.764, 5.284, 19.039], [5.454, 4.042, 20.962], [1.306, 10.059, 16.988], [8.955, 4.046, 20.965], [5.227, 1.12, 18.485], [3.967, 2.215, 17.435], [3.704, 1.275, 22.716], [0.203, 6.527, 22.726], [3.706, 10.406, 21.245], [5.74, 10.397, 16.929], [7.204, 6.526, 22.721], [1.955, 4.045, 20.96], [8.887, 5.776, 16.765], [7.171, 0.064, 19.043], [6.641, 2.596, 18.57], [2.441, 2.47, 16.288], [0.207, 3.716, 22.775], [7.243, 7.725, 18.052], [5.454, 7.821, 22.352], [0.203, 10.408, 21.246], [5.469, 6.331, 18.561], [7.203, 3.716, 22.777], [8.778, 3.523, 18.176], [0.203, 8.969, 22.775], [8.952, 1.322, 20.765], [2.308, 6.959, 16.41], [3.22, 9.681, 13.684], [0.337, 6.682, 14.702], [7.847, 0.367, 14.928], [8.452, 1.672, 18.825], [9.158, 6.838, 18.474], [8.953, 7.822, 22.352], [8.955, 6.573, 20.768], [3.705, 6.525, 22.724], [5.453, 2.57, 22.351], [5.452, 1.321, 20.765], [0.204, 1.275, 22.718], [2.006, 9.391, 18.744], [7.202, 8.967, 22.776], [0.696, 7.725, 18.388], [5.452, 6.569, 20.768], [1.489, 4.606, 16.811], [8.954, 2.57, 22.351], [1.953, 7.823, 22.355], [1.08, 9.245, 14.353], [7.259, 5.378, 19.219], [0.204, 5.16, 21.252], [5.455, 9.292, 20.959], [3.705, 5.159, 21.25], [7.205, 1.274, 22.722], [6.904, 6.534, 15.927], [7.205, 5.158, 21.25], [1.953, 6.573, 20.771], [1.954, 2.57, 22.347], [7.205, 10.408, 21.248], [3.704, 3.716, 22.775], [9.337, 1.719, 13.118], [2.773, 7.359, 13.582], [2.631, 2.841, 12.259], [4.867, 9.878, 15.751], [2.115, 5.714, 14.823], [6.774, 9.786, 14.384], [2.734, 1.275, 14.659], [9.093, 0.575, 17.318], [5.073, 7.081, 16.672], [6.275, 4.988, 17.15], [7.155, 4.113, 18.187], [0.641, 2.149, 17.16], [0.685, 7.781, 13.048], [0.224, 0.604, 17.591], [2.732, 2.59, 13.729], [3.684, 7.862, 16.723], [4.348, 5.581, 12.559]]}, "structure_after_r2SCAN": {"cell_angstrom": [10.5, 10.5, 28.0], "elements": "Si O O O O Si Si O O O Si O Si O O Si Si O Si Si O O O O O O O Si O O Si O O O O O O O Si O Si Si O O Si O Si O O O O Si O O O O Si O O O Si O O Si O O Si O O Si Si Si O O O O Hf O O Hf Hf O O O O O Hf O O O O O Hf O O O Hf O O O O O O Hf O O Hf Hf Hf O O O O O Hf O O Hf Hf Hf O O Hf O O Hf O O O O Hf Hf O O Hf O Hf O Hf Hf O Hf Hf O O O O Be Sc Be O O O O Be O Sc Be Be Be O", "tags": "11111010010010001101010101001101001111001001101010010010000111100101101111211121121112111212112221221111212212122111111222222121212211222212222211111111111111111", "positions_angstrom": [[10.356, 2.175, 11.962], [3.468, 9.247, 15.726], [1.838, 8.915, 11.817], [6.385, 6.879, 11.521], [0.151, 3.764, 12.142], [1.683, 9.349, 5.946], [9.219, 6.771, 9.638], [3.358, 4.165, 8.542], [4.925, 0.256, 5.704], [8.36, 7.967, 10.238], [9.61, 0.079, 6.131], [5.833, 0.377, 8.171], [3.629, 1.839, 11.453], [0.012, 7.313, 8.823], [5.95, 8.423, 5.374], [5.747, 9.278, 8.441], [8.397, 1.621, 9.911], [0.921, 0.953, 12.048], [7.364, 8.308, 6.219], [6.517, 2.877, 12.113], [2.105, 6.207, 7.79], [9.885, 9.353, 11.736], [8.967, 1.576, 5.953], [9.277, 8.488, 16.794], [4.511, 8.769, 7.495], [5.584, 8.943, 9.971], [7.072, 8.589, 7.802], [4.584, 9.181, 5.901], [8.276, 0.011, 9.982], [3.54, 0.344, 12.019], [1.116, 0.447, 8.251], [5.034, 2.442, 11.912], [8.209, 4.13, 6.643], [3.106, 8.949, 5.223], [6.533, 5.947, 14.029], [1.612, 5.958, 12.153], [7.343, 2.17, 10.949], [7.074, 9.294, 12.072], [8.014, 2.541, 6.875], [8.266, 6.064, 8.543], [5.97, 5.697, 12.542], [0.682, 6.831, 7.418], [0.907, 7.991, 6.34], [7.046, 8.586, 15.231], [5.801, 8.368, 11.444], [1.533, 2.036, 8.236], [8.39, 9.333, 11.047], [8.243, 2.182, 8.447], [1.342, 4.783, 9.83], [2.145, 10.183, 7.258], [6.48, 2.259, 6.467], [0.875, 10.06, 11.261], [10.131, 0.107, 7.688], [10.202, 5.732, 6.762], [6.946, 2.55, 13.627], [7.892, 6.78, 6.049], [8.597, 5.654, 6.993], [3.987, 2.076, 7.276], [8.492, 9.428, 5.811], [9.783, 5.942, 10.941], [8.262, 1.905, 14.31], [3.319, 6.448, 10.296], [9.855, 2.066, 10.425], [5.31, 1.259, 6.908], [0.48, 10.253, 5.252], [3.532, 1.858, 9.836], [3.064, 2.584, 8.474], [1.104, 10.263, 9.703], [4.326, 8.209, 12.102], [2.675, 5.5, 9.109], [3.299, 6.741, 12.023], [0.625, 5.017, 11.232], [3.268, 7.956, 18.31], [6.703, 4.45, 11.873], [1.85, 9.439, 20.829], [5.176, 10.071, 14.15], [0.61, 8.388, 15.978], [2.461, 3.778, 14.623], [8.848, 9.439, 20.827], [7.598, 9.69, 16.912], [1.898, 6.179, 18.269], [3.6, 9.113, 22.641], [3.568, 10.606, 19.013], [8.958, 2.999, 15.291], [0.201, 0.177, 19.044], [1.846, 1.467, 20.627], [9.921, 4.074, 16.658], [0.02, 5.489, 18.897], [3.67, 5.411, 18.921], [5.349, 4.188, 20.827], [1.208, 10.18, 16.856], [8.85, 4.191, 20.831], [5.135, 1.248, 18.351], [3.86, 2.305, 17.284], [3.599, 1.42, 22.582], [0.098, 6.672, 22.592], [3.601, 10.552, 21.111], [5.654, 10.517, 16.81], [7.099, 6.671, 22.587], [1.85, 4.191, 20.826], [8.786, 5.887, 16.651], [7.076, 0.197, 18.92], [6.554, 2.714, 18.421], [2.313, 2.461, 16.158], [0.102, 3.861, 22.64], [7.141, 7.842, 17.955], [5.349, 7.967, 22.217], [0.098, 10.554, 21.112], [5.376, 6.452, 18.422], [7.098, 3.861, 22.642], [8.685, 3.644, 18.058], [0.098, 9.115, 22.64], [8.847, 1.467, 20.63], [2.231, 7.066, 16.325], [3.162, 9.701, 13.612], [0.254, 6.719, 14.651], [7.778, 0.43, 14.847], [8.372, 1.79, 18.685], [9.042, 6.949, 18.37], [8.848, 7.967, 22.218], [8.85, 6.718, 20.633], [3.6, 6.671, 22.589], [5.348, 2.716, 22.217], [5.347, 1.466, 20.631], [0.099, 1.421, 22.584], [1.918, 9.518, 18.621], [7.097, 9.112, 22.642], [0.608, 7.846, 18.26], [5.347, 6.714, 20.634], [1.404, 4.724, 16.719], [8.849, 2.716, 22.216], [1.848, 7.968, 22.221], [1.008, 9.258, 14.248], [7.173, 5.498, 19.085], [0.099, 5.306, 21.118], [5.35, 9.438, 20.825], [3.6, 5.305, 21.116], [7.1, 1.42, 22.588], [6.844, 6.618, 15.814], [7.1, 5.303, 21.115], [1.848, 6.718, 20.636], [1.849, 2.716, 22.213], [7.1, 10.554, 21.114], [3.599, 3.862, 22.641], [9.298, 1.704, 13.07], [2.724, 7.361, 13.56], [2.598, 2.844, 12.15], [4.788, 9.987, 15.65], [2.03, 5.743, 14.798], [6.704, 9.853, 14.298], [2.652, 1.286, 14.534], [8.995, 0.671, 17.192], [4.985, 7.18, 16.545], [6.174, 5.086, 17.028], [7.063, 4.222, 18.058], [0.522, 2.253, 17.084], [0.62, 7.761, 12.98], [0.111, 0.703, 17.48], [2.63, 2.605, 13.625], [3.604, 7.965, 16.627], [4.342, 5.586, 12.568]]}, "run_times": ["melt and quench of 2 cells with the learned potential PET-MAD, 64 runs (161 atoms): 1,920 to 4,810 s each on 4 vCPUs (AMD EPYC, Intel Xeon).", "r²SCAN relaxation, 128 runs (161 atoms): 111 to 1,269 s each on 16 vCPUs (AMD EPYC, Intel Xeon).", "HSE06 single point, 4 runs (161 atoms): 605 to 812 s each on 16 vCPUs (AMD EPYC, Intel Xeon)."]}